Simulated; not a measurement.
{"formula": "ScZr3C2S2", "space_group": "P3m1", "property": "plasma frequency and Fermi velocity", "method": {"name": "r²SCAN", "program": "The DFT code and BoltzTraP2 26.3.1", "known_error": "In our tests on 28 metals, its plasma frequencies missed the measured ones by 13% in the median and were mostly too high, most of all in the magnets Fe and FeSn, at 1.7 and 2.6 times the measured."}, "notes": ["BoltzTraP2 interpolated the bands from 1293 irreducible k-points. The sums over the Fermi surface are at 300 K, without spin–orbit coupling. The plasma frequency is Drude's, unscreened. All electrons are taken to have one mean free path λ, which isn't calculated. Correlations that make electrons heavier are left out."], "structure": {"cell": {"a": 3.429, "c": 12.149}, "sites": [["Sc", "1a", 0, 0, 0], ["Zr", "1a", 0, 0, 0.2955], ["Zr", "1b", "1/3", "2/3", 0.4972], ["Zr", "1b", "1/3", "2/3", 0.7986], ["C", "1c", "2/3", "1/3", 0.3965], ["C", "1c", "2/3", "1/3", 0.8975], ["S", "1a", 0, 0, 0.6479], ["S", "1b", "1/3", "2/3", 0.1474]], "relaxed_in": "r²SCAN", "starting_structure": "a calculated one from the Open Quantum Materials Database"}, "values": {"plasma_frequency_eV": 3.15, "rms_fermi_velocity_1e5_m_per_s": 3.91, "resistivity_times_mean_free_path_1e-16_ohm_m2": 20.4, "lowest_plasma_frequency_eV": 1.77, "highest_plasma_frequency_eV": 3.65, "resistivity_times_mean_free_path_along_best_axis_1e-16_ohm_m2": 15.8, "resistivity_times_mean_free_path_along_worst_axis_1e-16_ohm_m2": 48.5}, "ground_state": {"method": "r²SCAN", "program": "dft", "energy_above_hull_meV_per_atom": 21, "magnetic_order": "none"}, "notes_on_the_results": {"notes": ["The plasma frequency is 3.65 eV in the ab plane and 1.77 along c, with a root mean square of 3.15. On their own k-mesh, these sums have 0.38 states per eV and atom at the Fermi level.", "The resistivity times λ is 15.8 × 10⁻¹⁶ Ω m² in the ab plane and 48.5 along c, with a harmonic mean of 20.4."]}, "run_times": {"this_property": ["r²SCAN single point with band energies (8 atoms, 450 k-points, bands at 88 k-points): 16 s on 4 vCPUs (AMD EPYC).", "r²SCAN single point with band energies, 6 runs (8 atoms, 450 k-points): from 9 s (bands at 182 k-points) to 29 s (bands at 1,293 k-points) on 16 vCPUs (AMD EPYC), summing to 1.8 min.", "BoltzTraP2, band interpolation and Boltzmann transport, 4 runs (8 atoms, 3 bands): from 3 s (88 irreducible k-points) to 11 s (1,293 irreducible k-points) on 4 vCPUs (Intel Xeon), summing to 22 s.", "Together these used 31 vCPU-minutes."]}}